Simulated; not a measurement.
{"formula": "LiFePuO6", "space_group": "P4_2nm", "property": "Bader charges", "method": {"name": "r²SCAN+U (U = 2.5 eV on Fe and 1 eV on Pu), with Bader's analysis of the density", "program": "our DFT code", "known_error": "In our tests on over 100 crystals, our DFT code's and VASP's mean charges of an element differed by 0.01 e in the median, and by about 0.3 e at most, in perchlorates, where our DFT code's match a calculation with all the electrons."}, "notes": ["Sites are numbered by element in the order of the structure's list, and are given only where an element's atoms differ by 0.05 e or more.", "A Bader charge is not an oxidation state: in a salt it's usually smaller, and in an alloy it also counts how the atoms share the space.", "Our own script averages the atoms' charges, and gives any maximum of the density on a bond between two like atoms of a non-metal or metalloid to those atoms.", "The values leave out spin–orbit coupling.", "The remaining notes are on the crystal's structure and ground state.", "In our tests on oxides, the gap in r²SCAN with a U missed measured ones by 0.5 eV on average, and was about as often too wide as too narrow.", "With spin–orbit coupling a gap in r²SCAN+U is usually too narrow, so it needn't be nearer the real one than the gap without.", "r²SCAN+U can choose the wrong magnetic order, or give one to a crystal that really has none."], "caution": "The crystal's structure or ground state is in some doubt; see the notes after the results.", "structure": {"cell": {"a": 4.849, "c": 8.751}, "sites": [["Li", "2a", 0, 0, 0], ["Fe", "2a", 0, 0, 0.3161], ["Pu", "2a", 0, 0, 0.6622], ["O", "4c", 0.1789, 0.1789, 0.4868], ["O", "4c", 0.1898, 0.1898, 0.8191], ["O", "4c", 0.1855, 0.1855, 0.1723]], "relaxed_in": "r²SCAN+U (U = 2.5 eV on Fe and 1 eV on Pu)", "starting_structure": "a calculated one from the Alexandria database"}, "values": {"mean_charges_e": {"Li": 0.91, "Fe": 1.97, "Pu": 2.79, "O": -0.94}, "charges_of_unlike_sites_e": {"O1": -0.91, "O2": -0.92, "O3": -1.01}, "mean_basin_volumes_Å3": {"Li": 2.9, "Fe": 7.1, "Pu": 13.1, "O": 13.3}}, "ground_state": {"method": "r²SCAN+U", "program": "our DFT code", "energy_above_hull_meV_per_atom": 184, "magnetic_order": "ferromagnetic"}, "notes_on_the_results": {"notes": ["The remaining notes are on the crystal's structure and ground state.", "The ground state's moments on plutonium are the spins alone, without the orbital moments that spin–orbit coupling brings. The real moments on plutonium, and their order, may be quite different, or they may vanish.", "The gap depends on the magnetic order: on the k-points of the final runs in r²SCAN+U, an order with opposed spins at +1.7 meV per Fe or Pu atom has a gap about 0.4 eV wider than the given order's."]}, "run_times": {"this_property": ["Our DFT code, r²SCAN+U single point with Bader charges (18 atoms, 256 k-points, spin-polarised): 52 s on 16 vCPUs (Intel Xeon)."]}}